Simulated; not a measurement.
{"title": "On fluorinated monoclinic HfO₂(-111), with 18.3 F per nm², one Hf atom takes 2 H in exchange for the surface's halide", "sort": "ligand exchange", "process": "A model of a step in thermal atomic layer etching. Materials and reagents are varied systematically, so this pair needn't be a known or workable etch.", "surface": "fluorinated monoclinic HfO₂(-111), with 18.3 F per nm². The reacting atom is one of the top Hf atoms, chosen for its bonds to F. As prepared it has 5 F and 3 O as neighbours, of which 1 F is terminal. But the starting surface here is a rebuilt form that a search found, 1.19 eV below the prepared one in r²SCAN+rVV10, in which the Hf atom has already come out onto the surface, 6.3 Å from its site, and has 6 F as neighbours. An O and an F have also traded sites 8 Å from that atom, which gives 0.2 eV of that gain.", "notation": "Each energy is that of its equation's right side less the left, so it's negative where energy is released. What isn't in square brackets is a gas.", "series": [{"series": "On fluorides and fluorinated surfaces, a metal atom takes 2 H in exchange for the surface's halide", "what_changes": "the surface", "here": "fluorinated monoclinic HfO₂(-111), with 18.3 F per nm²"}, {"series": "On surfaces of HfO₂ that end in a halide, a metal atom takes 2 H in exchange for the surface's halide", "what_changes": "the face or the site", "here": "fluorinated monoclinic HfO₂(-111), with 18.3 F per nm²"}, {"series": "On fluorinated monoclinic HfO₂(-111), with 18.3 F per nm², one Hf atom takes 2 of an anionic ligand in exchange for the surface's halide", "what_changes": "the ligand", "here": "H"}, {"series": "On fluorinated monoclinic HfO₂(-111), with 18.3 F per nm², one Hf atom takes one H after another", "what_changes": "their number", "here": 2}], "method": {"slab": "The slab was cut from the bulk crystal, with 3 trilayers, of which the lowest is held. Some of the top layer's O were each exchanged for two F, at places that were sought with the learned potential PET-MAD and ranked in r²SCAN+rVV10. That layer is an oxyfluoride, with about a quarter of the F below the surface. Its back has the same ending, which is held too. For this record DFT relaxed all but the 48 held atoms of the slab's 132 (Hf₃₆O₄₈F₄₈), in a periodic cell of 11.87 by 12.09 Å at 114° (1.31 nm²) that is 30 Å high.", "dft": "Plane-wave PAW DFT in our DFT code, with a cutoff of 570 eV (around which the plane waves fade out), the Γ point alone, Gaussian smearing of 0.02 eV and a dipole correction. Each gas is one molecule in a box, at the same cutoff. Structures were converged on r²SCAN+rVV10's own forces, to 0.03 eV/Å unless a doubt says otherwise, by our optimiser, in which a learned potential only chooses the next point. Each energy is then a single point with a search for lower electronic states, magnetic ones included. The values in HSE06-D3(BJ), rev-vdW-DF2, RPBE and ωB97M-V are such single points on r²SCAN+rVV10's structures, and not those methods' own minima or saddles. RPBE has no dispersion term, so can put a state that dispersion binds, as it does a large adsorbed molecule, far too high.", "search": "Each changed surface was searched with the potential PET-MAD-S 1.6, learned from r²SCAN without spin, with D3(BJ) added, in 528 to 816 relaxations from random starts, short hot dynamics, ligands placed anew and hops of anions. Only forms in which every ligand is whole and bonded to the reacting atom, and no other metal atom has moved by over 1.6 Å, were counted. Those counts include a deeper search, from new starts and with more moves of anions, for the starting surface, the surface with 1 H on its Hf atom and 1 F fewer, the surface with 2 H on its Hf atom and 2 F fewer and the surface without its Hf atom and 4 F. The prepared surface stays the start unless DFT puts another form over 0.1 eV lower. For the surface with 1 H on its Hf atom and 1 F fewer, DFT also relaxed a form that was found from another start, or on the matching slab of Zr. For the surface with 2 H on its Hf atom and 2 F fewer, DFT also relaxed a form that was found from another start, or on the matching slab of Zr. A further search began from a form of the state before that DFT had relaxed. More starts were then made from these states' forms and their relatives' (with other ligands, or more or fewer, on this slab or a like one), and most were first relaxed and ranked with a second learned potential. Such a start led DFT to the given form of [the starting surface], [the surface with 1 H on its Hf atom and 1 F fewer], [the surface with 2 H on its Hf atom and 2 F fewer] and [the surface without its Hf atom and 4 F]. This record's counts and times leave out that ranking, and the starts that weren't kept. Molecules' shapes and spins were searched with the learned potential OrbMol-v2. DFT relaxed the lowest one or few of each, and its own lowest is given. A lower form may exist."}, "known_errors": ["This sort missed our check against the temperatures at which chlorosilanes and TiCl₄ begin to etch fluoride powders, which tests only an order. Over 17 cases, the energy of an atom's whole removal from one flat face in r²SCAN+rVV10 put 28 of 38 like pairs (74%) in the measured order, where the mark was 75% and chance gives 50%. Those cases rest on seven slabs, and no other ligand or sort of surface was tested.", "A search with twice the effort and another seed led DFT to a form of one of the changed surfaces over 0.1 eV lower in 11 of 46 repeated cases (by up to 1.33 eV). Those repeats were made without any deeper search. On halides, slabs with 1.5 to 2.1 times the atoms changed 12 cases' energies by 0.076 eV on average (2.1% of their mean size), and by at most 0.22. VASP, on the same structures and where it found the same total moments, changed 26 cases' energies by 0.035 eV on average (1.3% of their mean size), and by at most 0.18. A finer k-mesh changed 24 cases' energies by 0.007 eV on average (0.2% of their mean size), and by at most 0.08.", "With two or more ligands on the atom, one search alone can miss a far lower form. ", "Molecules and crystals passed our check of the changes between like cases, against measured or tabulated enthalpies, which include the vibrations that these energies lack. r²SCAN+rVV10's mean errors, with their shares of the enthalpies' mean size, were 0.17 eV (5%) for 19 sublimations of halides, 0.10 eV (9%) for 13 gaseous dimers and adducts, 0.31 eV (33%) for 9 gas reactions that each exchange two to four F for Cl (half of it from InF₃ alone) and 0.33 eV (35%) for 4 reactions that form gaseous acetylacetonates. In the first two groups its values mostly lie above the enthalpies. On r²SCAN+rVV10's structures the four shares were 4, 8, 50 and 52% in HSE06-D3(BJ); 11, 10, 39 and 46% in rev-vdW-DF2; 43, 42, 41 and 53% in RPBE; 4, 5, 35 and 24% in ωB97M-V.", "Energies are electronic ones, extrapolated to no smearing, with no zero-point, thermal or entropy terms and no spin–orbit coupling. They hold for this slab and coverage, and the slab's size wasn't varied for this case.", "These are differences between minima. No barrier was calculated, nor any decomposition of the ligands, and each gas is the one written molecule, though some would condense or form larger ones."], "doubts": ["Some of these results are doubtful; see the notes after them."], "values": [{"quantity": "energy to take up the last ligand from its acid", "definition": "[the surface with 1 H on its Hf atom and 1 F fewer] + H₂ → [the surface with 2 H on its Hf atom and 2 F fewer] + HF", "eV": {"r²SCAN+rVV10": 1.94, "HSE06-D3(BJ)": 1.74, "rev-vdW-DF2": 1.92, "ωB97M-V": 2.02}}, {"quantity": "energy for the atom to leave with its ligands", "definition": "[the surface with 2 H on its Hf atom and 2 F fewer] → [the surface without its Hf atom and 4 F] + HfH₂F₂", "eV": {"r²SCAN+rVV10": 3.19, "HSE06-D3(BJ)": 2.87, "rev-vdW-DF2": 2.34, "RPBE": -0.03, "ωB97M-V": 2.97}, "agreement": "The 4 methods with dispersion agree on the sign, and span 0.85 eV, or 27% of r²SCAN+rVV10's value."}, {"quantity": "energy for the atom to leave as its plain halide", "definition": "[the starting surface] → [the surface without its Hf atom and 4 F] + HfF₄", "eV": {"r²SCAN+rVV10": 2.78, "HSE06-D3(BJ)": 2.59, "RPBE": 1.03, "ωB97M-V": 2.87}}, {"quantity": "energy of the whole removal from this site", "definition": "[the starting surface] + 2 H₂ → [the surface without its Hf atom and 4 F] + HfH₂F₂ + 2 HF", "eV": {"r²SCAN+rVV10": 7.28, "HSE06-D3(BJ)": 6.69, "rev-vdW-DF2": 6.57, "RPBE": 5.19, "ωB97M-V": 7.06}, "agreement": "The 4 methods with dispersion agree on the sign, and span 0.71 eV, or 10% of r²SCAN+rVV10's value. RPBE, without dispersion, has the same sign as r²SCAN+rVV10."}, {"quantity": "energy to take up the last ligand from another reagent", "definition": "[the surface with 1 H on its Hf atom and 1 F fewer] + SiH₄ → [the surface with 2 H on its Hf atom and 2 F fewer] + SiH₃F", "eV": {"r²SCAN+rVV10": 0.78, "HSE06-D3(BJ)": 0.74, "rev-vdW-DF2": 0.82, "ωB97M-V": 0.92}}, {"quantity": "energy of the whole removal from this site by that reagent", "definition": "[the starting surface] + 2 SiH₄ → [the surface without its Hf atom and 4 F] + HfH₂F₂ + 2 SiH₃F", "eV": {"r²SCAN+rVV10": 4.97, "HSE06-D3(BJ)": 4.69, "rev-vdW-DF2": 4.37, "RPBE": 3.24, "ωB97M-V": 4.85}, "agreement": "The 4 methods with dispersion agree on the sign, and span 0.60 eV, or 12% of r²SCAN+rVV10's value. RPBE, without dispersion, has the same sign as r²SCAN+rVV10."}], "notes": ["In the search for the surface with 1 H on its Hf atom and 1 F fewer, the learned potential met a form 1.26 eV below the given one, in which a ligand broke up or bonded to another atom than a metal's, and which DFT didn't calculate. That potential is unreliable where electrons pass to such a metal: it put a hydride on ZrF₄ 2.2 eV lower with its H moved to an F, which in r²SCAN+rVV10 is 2.7 eV higher.", "With 1 H, 1 of the surface's own O has changed site. That state's energy includes this, on which the methods can differ much.", "With 1 H, the Hf atom has moved 6.5 Å from its place in the rebuilt surface.", "In the search for the surface with 2 H on its Hf atom and 2 F fewer, the learned potential met a form 2.33 eV below the given one, in which a ligand broke up or bonded to another atom than a metal's, and which DFT didn't calculate. That potential is unreliable where electrons pass to such a metal: it put a hydride on ZrF₄ 2.2 eV lower with its H moved to an F, which in r²SCAN+rVV10 is 2.7 eV higher.", "With 2 H, a form with a ligand on a neighbouring atom may lie lower.", "With 2 H, 1 of the surface's own O has changed site. That state's energy includes this, on which the methods can differ much.", "With 2 H, the Hf atom has sunk back towards the slab, which undoes part of the rebuilding."], "states": {"about": "All of these are r²SCAN+rVV10's, unless a key names another method. An atom's number is its place in the cell, and a bonded neighbour is any atom within about 1.3 times the sum of the covalent radii. A slab's gap and edges are those of the whole thin slab at its k-points, surface states and underside included, so they aren't the material's own. Where a molecule has no bound empty level, its LUMO is a state of its box. The dipole is the whole cell's, and is positive where its positive end is on top. Numbers differ from state to state. Positions are those of the reacting atom, its ligands and their bonded neighbours, or of the atoms around a vacancy, with the vacuum along +z.", "each": [{"state": "the starting surface", "formula": "Hf₃₆O₄₈F₄₈", "other_starts_relaxed_by_dft_lie_higher_by_eV": [0.22, 0.35, 0.62, 0.67, 0.68, 0.76, 0.77, 0.9, 1.19], "bonds_that_tie_it_to_the_surface_Å": {"Hf112": [2.2, 2.22]}, "bader_charges_e": {"Hf112": 2.85}, "gap_eV": {"r²SCAN+rVV10": 5.09, "HSE06-D3(BJ)": 6.27}, "band_edges_from_the_vacuum_eV": {"r²SCAN+rVV10": {"highest_filled": -9.91, "lowest_empty": -4.83}, "HSE06-D3(BJ)": {"highest_filled": -10.78, "lowest_empty": -4.51}}, "dipole_e_Å": -0.24, "positions_Å": "F95 0.26 -3.77 18.75; Hf112 -0.50 -2.18 18.07; F125 -1.22 -0.74 16.59; F127 -1.98 -1.86 19.19; F128 0.85 -2.43 16.33; F130 -1.84 -3.41 16.84; F131 0.70 -0.86 18.68"}, {"state": "the surface with 1 H on its Hf atom and 1 F fewer", "formula": "Hf₃₆HO₄₈F₄₇", "other_starts_relaxed_by_dft_lie_higher_by_eV": [0.33, 0.36, 0.37, 0.37, 0.39, 0.49, 0.94, 0.99, 1.01, 1.29], "bonded_neighbours_Å": {"Hf111": "F121 1.87, F126 1.97, F131 2.01, F123 2.02, H132 1.96, O108 2.31"}, "bonds_that_tie_it_to_the_surface_Å": {"Hf111": [1.97, 2.01, 2.02, 2.31]}, "ligands'_bonds_to_metal_atoms_Å": ["H: H132–Hf106 2.01, H132–Hf111 1.96"], "rise_from_its_starting_place_Å": -0.86, "bader_charges_e": {"Hf111": 2.76, "H132": -0.56}, "gap_eV": {"r²SCAN+rVV10": 4.97, "HSE06-D3(BJ)": 6.15}, "dipole_e_Å": 0.21}, {"state": "the surface with 2 H on its Hf atom and 2 F fewer", "formula": "Hf₃₆H₂O₄₈F₄₆", "other_starts_relaxed_by_dft_lie_higher_by_eV": [0.37, 0.59, 0.66, 0.68, 0.69, 0.75, 0.98, 1.22, 1.22, 1.32], "bonded_neighbours_Å": {"Hf112": "F129 1.87, F118 2.15, F102 2.18, F94 2.40, O109 2.02, O89 2.21, H132 2.02, H131 2.10"}, "bonds_that_tie_it_to_the_surface_Å": {"Hf112": [2.02, 2.15, 2.18, 2.21, 2.4]}, "ligands'_bonds_to_metal_atoms_Å": ["H: H131–Hf98 2.06, H131–Hf105 2.02, H131–Hf112 2.10", "H: H132–Hf107 2.08, H132–Hf112 2.02"], "rise_from_its_starting_place_Å": -2.84, "bader_charges_e": {"Hf112": 2.7, "H131": -0.6, "H132": -0.53, "sum over the ligands": -1.12}, "gap_eV": {"r²SCAN+rVV10": 4.47, "HSE06-D3(BJ)": 5.45}, "band_edges_from_the_vacuum_eV": {"r²SCAN+rVV10": {"highest_filled": -9.53, "lowest_empty": -5.07}, "HSE06-D3(BJ)": {"highest_filled": -10.25, "lowest_empty": -4.8}}, "dipole_e_Å": -0.44}, {"state": "H₂", "formula": "H₂", "bonded_neighbours_Å": {"H1": "H2 0.74"}, "bader_charges_e": {"H1": 0.0, "H2": 0.0}}, {"state": "HF", "formula": "HF", "bonded_neighbours_Å": {"H1": "F2 0.92"}, "bader_charges_e": {"H1": 0.72, "F2": -0.72}}, {"state": "the surface without its Hf atom and 4 F", "formula": "Hf₃₅O₄₈F₄₄", "other_starts_relaxed_by_dft_lie_higher_by_eV": [0.29, 0.32, 0.35, 0.35, 0.69, 0.93, 1.0, 1.0, 1.02, 1.18], "bonded_neighbours_Å": {"F124": "Hf105 1.89", "F126": "Hf111 1.89", "F121": "Hf103 1.89", "Hf105": "F124 1.89, F100 2.22, O93 2.11, O110 2.14, O88 2.18, O86 2.21, O80 2.23", "F123": "Hf106 1.90", "Hf112": "F127 1.87, F116 2.10, F99 2.22, F113 2.43, O85 2.05, O110 2.12, O88 2.14", "Hf106": "F123 1.90, F119 2.18, O89 2.10, O108 2.12, O85 2.14, O91 2.23, O79 2.27"}, "gap_eV": {"r²SCAN+rVV10": 5.04, "HSE06-D3(BJ)": 6.23}, "dipole_e_Å": -0.01, "positions_Å": "Hf105 -3.50 9.35 14.50; Hf106 2.61 13.06 14.53; Hf112 -0.61 10.79 15.18; F121 -6.46 10.78 16.63; F123 2.82 12.85 16.41; F124 -3.72 9.42 16.38; F126 -7.11 7.24 16.94"}, {"state": "HfH₂F₂", "formula": "HfH₂F₂", "bonded_neighbours_Å": {"Hf1": "H3 1.83, H2 1.83, F4 1.87, F5 1.87"}, "bader_charges_e": {"Hf1": 2.47, "H2": -0.55, "H3": -0.55, "F4": -0.69, "F5": -0.69}, "homo_lumo_gap_eV": {"r²SCAN+rVV10": 5.05, "HSE06-D3(BJ)": 5.98}, "positions_Å": "Hf1 8.06 8.18 8.09; H2 7.52 9.38 6.81; H3 6.65 7.70 9.14; F4 9.35 9.01 9.17; F5 8.71 6.65 7.23"}, {"state": "HfF₄", "formula": "HfF₄", "bonded_neighbours_Å": {"Hf1": "F5 1.89, F2 1.89, F4 1.89, F3 1.89"}, "bader_charges_e": {"Hf1": 2.78, "F5": -0.69}}, {"state": "SiH₄", "formula": "SiH₄", "bonded_neighbours_Å": {"Si1": "H2 1.48, H4 1.48, H3 1.48, H5 1.48"}, "bader_charges_e": {"Si1": 2.77, "H5": -0.69}}, {"state": "SiH₃F", "formula": "SiH₃F", "bonded_neighbours_Å": {"Si1": "H3 1.48, H2 1.48, H4 1.48, F5 1.60"}, "bader_charges_e": {"Si1": 2.96, "H4": -0.7, "F5": -0.87}}]}, "notes_on_the_results": {"doubts": ["In the surface with 1 H on its Hf atom and 1 F fewer, 3 atoms that lay over 6 Å from the site have moved by over 0.9 Å, so its energy includes a wider rearrangement, and may depend on the cell.", "In the surface with 2 H on its Hf atom and 2 F fewer, 3 atoms that lay over 6 Å from the site have moved by over 0.9 Å, so its energy includes a wider rearrangement, and may depend on the cell."]}, "run_times": ["r²SCAN+rVV10 relaxation in our DFT code, with the learned potential PET-MAD choosing the steps, 48 runs (127 to 132 atoms): 49 to 364 s each on 16 vCPUs (AMD EPYC, AMD EPYC 9755, AMD EPYC 9R45, Intel Xeon).", "r²SCAN+rVV10 single point in our DFT code, with a search for lower electronic states, 48 runs (127 to 132 atoms): 107 to 476 s each on 16 vCPUs (AMD EPYC, AMD EPYC 9755, AMD EPYC 9R45, Intel Xeon, Intel Xeon Platinum 8488C).", "search for low forms with the learned potential PET-MAD and D3(BJ), 11 runs (127 to 132 atoms): 788 to 7,821 s each on 16 vCPUs (AMD EPYC, Intel Xeon).", "search for low forms with the learned potential PET-MAD and D3(BJ), 3 runs (132 atoms): 2,645 to 3,194 s each on 32 vCPUs (AMD EPYC).", "rev-vdW-DF2 single point in our DFT code, with a search for lower electronic states, 5 runs (127 to 132 atoms): 71 to 164 s each on 16 vCPUs (AMD EPYC, AMD EPYC 9755).", "RPBE single point in our DFT code, with a search for lower electronic states, 5 runs (127 to 132 atoms): 51 to 153 s each on 16 vCPUs (AMD EPYC, AMD EPYC 9755).", "HSE06-D3(BJ) single point in our DFT code, with a search for lower electronic states, 5 runs (127 to 132 atoms): 23 to 28 s each on one H100.", "ωB97M-V single point in our DFT code, with a search for lower electronic states, 5 runs (127 to 132 atoms): 56 to 64 s each on one H100.", "search for a molecule's low forms with the learned potential OrbMol-v2, 6 runs (2 to 5 atoms): 13 to 18 s each on 8 vCPUs (AMD EPYC, Intel Xeon).", "r²SCAN+rVV10 relaxation of a molecule in our DFT code, with the learned potential OrbMol-v2 choosing the steps, 6 runs (2 to 5 atoms): 10 to 37 s each on 16 vCPUs (AMD EPYC).", "r²SCAN+rVV10 single point of a molecule in our DFT code, with a search for lower electronic states, 6 runs (2 to 5 atoms): 32 to 86 s each on 8 vCPUs (AMD EPYC).", "rev-vdW-DF2 single point of a molecule in our DFT code, with a search for lower electronic states, 6 runs (2 to 5 atoms): 16 to 49 s each on 8 vCPUs (AMD EPYC).", "RPBE single point of a molecule in our DFT code, with a search for lower electronic states, 6 runs (2 to 5 atoms): 8 to 29 s each on 8 vCPUs (AMD EPYC).", "HSE06-D3(BJ) single point of a molecule in our DFT code, with a search for lower electronic states, 5 runs (2 to 5 atoms): 19 to 56 s each on 8 vCPUs (AMD EPYC).", "ωB97M-V single point of a molecule in our DFT code, with a search for lower electronic states, 4 runs (2 to 5 atoms): 66 to 215 s each on 8 vCPUs (AMD EPYC).", "a run of our DFT code that needed more memory (5 atoms): 81 s on 8 vCPUs (AMD EPYC).", "ωB97M-V single point of a molecule in our DFT code, with a search for lower electronic states (5 atoms): 18 s on one H200.", "HSE06-D3(BJ) single point of a molecule in our DFT code, with a search for lower electronic states (5 atoms): 11 s on one H200.", "ωB97M-V single point of a molecule in our DFT code, with a search for lower electronic states (5 atoms): 17 s on one H100."]}